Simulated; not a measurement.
{"formula": "NaZnPO4", "space_group": "P2_1/c", "property": "point defect", "of": {"defect": "Al on Zn's site"}, "method": {"name": "DD-RSH-CAM supercell at one k-point, with the atoms held where r²SCAN left them after a search in PBEsol, and corrected for its size", "program": "VASP 6.6.1, with our DFT code for the band gap and the permittivities, and pydefect 0.10.1 for the correction", "known_error": "Seventeen donors' levels were 0.19 eV from measured ones on average, but the six deeper than 0.1 eV were 0.4 off and the worst 1.7."}, "notes": ["Charges from +1 to −1 were calculated, in a supercell of 112 atoms whose images lie 12.4 Å apart. There, at one mean-value k-point, away from Γ, VASP relaxed eleven defect structures with PBEsol, and then, with r²SCAN, the best at each charge that the defect held. A relaxation stops, often at its first step in the second functional, once it is predicted to gain under 4 meV more in the first or 8 meV in the second, and that gain is counted. One that runs out of steps may have up to 50 meV left. The size correction (after Kumagai and Oba) uses a static permittivity of 4.7 to 5.8 by axis.", "Only the nearest neighbours are listed, so longer bonds may be left out.", "In our tests on nine oxides of Zn, Cd or main-group metals, DD-RSH-CAM's gap was always wider than the measured one, by 0.7 eV on average. So this gap may be too wide, and levels may lie nearer one edge or both than is given.", "The remaining notes are on the crystal's structure and ground state.", "The gap in r²SCAN is typically 20 to 30% too narrow, by our tests."], "caution": "Some of these results are doubtful; see the notes after them.", "values": {"host_band_gap_eV": 9.01, "stable_charges": [1, -1], "transition_levels": [{"charges": "+1/-1", "above_valence_band_eV": 8.03, "below_conduction_band_eV": 0.98}]}, "structure": {"cell": {"a": 5.201, "b": 9.957, "c": 8.991, "beta": 124.95}, "sites": [["Na", "4e", 0.2007, 0.1164, 0.4841], ["Zn", "4e", 0.3019, 0.6699, 0.5068], ["P", "4e", 0.4202, 0.0983, 0.2195], ["O", "4e", 0.1126, 0.1265, 0.202], ["O", "4e", 0.3055, 0.6441, 0.087], ["O", "4e", 0.4164, 0.1745, 0.0701], ["O", "4e", 0.4724, 0.553, 0.714]], "relaxed_in": "r²SCAN", "starting_structure": "a calculated one from the Materials Project"}, "ground_state": {"method": "r²SCAN", "program": "our DFT code", "energy_above_hull_meV_per_atom": 0, "magnetic_order": "none"}, "notes_on_the_results": {"notes": ["VASP then ran DD-RSH-CAM on two of the defect's structures and on the perfect cell, with the atoms held. Those are the states that were stable in r²SCAN or might become so, and the hybrid hasn't tested any other charge. The valence-band top is the perfect cell's highest level, moved by r²SCAN's step from its k-point to the true top, and the gap of 9.0 eV is DD-RSH-CAM's by our DFT code. DD-RSH-CAM's share of exact exchange falls from 100% at short range to 42% at long range, which is the inverse of the crystal's electronic permittivity, and is half way between at 0.4 Å.", "As the Fermi level rises through the gap, the defect's charge goes from +1 to −1. (+1/−1) lies 8.03 eV above the valence-band top and 0.98 eV below the conduction-band bottom. It takes more than one electron at once (negative U), and there the charge 0 lies 0.74 eV higher by a hydrogen-like estimate.", "Counting from the valence-band top, the study from r²SCAN's energies, in HSE06's gap of 5.9 eV, has (+1/−1) at 5.44 eV. That puts (+1/−1) 0.43 eV below HSE06's conduction-band bottom.", "At a charge of +1, it has 4 O at 1.76 Å, where Zn had 4 O at 1.93 to 1.98 Å. At a charge of −1, it has 4 O at 1.85 to 1.92 Å, where Zn had 4 O at 1.93 to 1.98 Å, and lies 0.3 Å off the site, and one Zn atom has moved 1.6 Å towards the defect's site.", "At a charge of −1 the extra electrons spread widely from each of the search's usual starting structures that settled in PBEsol, whose conduction band lies too low. So four distorted starting structures were relaxed again at a k-point where that band lies 0.74 eV higher. The lowest structure that kept those electrons localised was relaxed in r²SCAN at the usual k-point, and kept them there too.", "Another form of this crystal is 1 meV per atom lower, so this one may be unstable to a distortion that this supercell can't hold."]}, "run_times": {"this_property": ["Our DFT code, r²SCAN DFPT permittivity and Born charges with their ground state (28 atoms, 24 k-points, further k-points of its own for the field's response): 23 s on 16 vCPUs (AMD EPYC).", "Our DFT code, RPA@r²SCAN dielectric matrix at one q-point with its ground state (28 atoms, 2 k-points, 1,592 empty bands, 150 eV screening cutoff): 53 s on 16 vCPUs (Intel Xeon).", "Our DFT code, DD-RSH-CAM single point (28 atoms, 12 k-points): 89 s on 16 vCPUs (Intel Xeon).", "Our DFT code, DD-RSH-CAM's screened stand-in single point with band energies (28 atoms, 12 k-points, bands at 2 k-points): 89 s on 16 vCPUs (AMD EPYC).", "Our DFT code, r²SCAN single point (28 atoms, 24 k-points): 13 s on 4 vCPUs (AMD EPYC).", "Our DFT code, HSE06 single point with band energies (28 atoms, 12 k-points, bands at 2 k-points): 97 s on 16 vCPUs (AMD EPYC).", "Our DFT code, r²SCAN single point with band energies (28 atoms, 72 k-points, bands at 4 k-points): 10 s on 16 vCPUs (AMD EPYC).", "Our DFT code, r²SCAN DFPT Γ-point phonons, permittivity and Born charges with their ground state (28 atoms, 24 k-points, further k-points of its own for the field's response): 45 s on 16 vCPUs (AMD EPYC).", "pydefect, finite-size charge corrections, 13 runs: 2 to 3 s each on 4 vCPUs (AMD EPYC), summing to 31 s.", "Its runs, timed or not, include those on the perfect crystal, and the semilocal search for the defect's structures."]}}